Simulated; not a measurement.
{"formula": "KCdICl2", "space_group": "Cmcm", "property": "band gap", "method": {"name": "HSE06, without phonons or spin–orbit coupling, but for the values that name the coupling", "program": "dft", "known_error": "In our tests on 31 oxides and halides of Zn, Cd, Ga, In, Ge, Sn or Sb, HSE06's gap was nearly always narrower than the measured one, by 0.55 eV on average."}, "notes": ["The change that spin–orbit coupling makes to the gap is from HSE06 made self-consistent with it.", "Coordinates of k are in the reciprocal axes of the conventional cell."], "structure": {"cell": {"a": 4.448, "b": 15.521, "c": 8.849}, "sites": [["K", "4c", 0, 0.2762, 0.25], ["Cd", "4a", 0, 0, 0], ["I", "4c", 0, 0.5243, 0.25], ["Cl", "8f", 0, 0.1561, 0.5332]], "relaxed_in": "r²SCAN+rVV10", "starting_structure": "a calculated one from the Alexandria database"}, "values": {"band_gap_eV": 3.66, "gap_type": "direct", "valence_top_at": "Γ", "conduction_bottom_at": "Γ", "least_direct_gap_eV": 3.66, "band_gap_with_spin_orbit_eV": 3.39, "gap_type_with_spin_orbit": "indirect", "least_direct_gap_with_spin_orbit_eV": 3.43}, "ground_state": {"method": "r²SCAN+rVV10", "program": "dft", "energy_above_hull_meV_per_atom": 54, "band_gap_eV": 3.11, "band_gap_with_spin_orbit_eV": 2.86, "magnetic_order": "none"}, "notes_on_the_results": {"notes": ["The valence bands are as high at the zone-boundary point k = (0, 1, 0), to within 0.01 eV."]}, "run_times": {"this_property": ["HSE06 single point with band energies, 2 runs (10 atoms): 10 s (12 k-points, bands at 1 k-point) and 20 s (36 k-points, bands at 6 k-points) on 16 vCPUs (Intel Xeon).", "HSE06+SOC single point with band energies (10 atoms, 12 k-points, bands at 1 k-point): 71 s on 16 vCPUs (Intel Xeon).", "Together these used 27 vCPU-minutes."]}}